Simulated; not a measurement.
{"step": "Al(CH3CH(CH2)CH3)3I* → Al(CH3CH(CH2)CH3)2I* + CH3CH(CH2)CH3*", "abbreviations": {"CH3CH(CH2)CH3": "isobutyl, C4H9"}, "face": "Al₃Sc(111)", "about": "Part of a network of reactions for the thermal atomic layer deposition of Al3Sc on itself. The slab was cut from the crystal at rev-vdW-DF2's lattice (a = 4.094 Å), and is 7.3 Å thick, with its lowest 50% of atoms held and Al and Sc outermost. In rev-vdW-DF2 it had the lowest surface energy of 9 endings of 5 low-index faces that aren't polar, each in its smallest cell, at chemical potentials midway between those of the film's equilibria with its two neighbouring solids. In rev-vdW-DF2's tests of this slab with Cl, CO and an adatom, a finer k-mesh than the energies' moved an energy of adsorption by up to 0.03 eV (2.3%), a wider cell (where the site was the same) by 0.04 eV (2.8%), and more held layers by 0.11 eV (7.6%), where the percentages are of those energies' mean size.", "method": "Plane-wave PAW DFT in our DFT code. rev-vdW-DF2 made the structures and vibrations, from starts that learned potentials proposed, and r²SCAN+rVV10, optB88-vdW and RPBE are single points on those structures. optB88-vdW is close kin to rev-vdW-DF2, so their agreement shows little, and RPBE has no dispersion, so it binds large fragments too weakly. A star marks what is adsorbed. Each fragment is alone in its cell on a clean face, where a film that grows is crowded and rough. Energies are electronic, with no zero-point energy unless they say so. The slab is Al84Sc28, with its lowest 56 atoms held, in a cell of 2.03 nm² by 30 Å, with a dipole correction. Its k-mesh is 2×2 shifted for structures and 2×2 shifted for energies, which are extrapolated from a Gaussian smearing of 0.2 eV. Each energy had a search for lower electronic states. rev-vdW-DF2's also tested for a magnet, and the other methods have spin only where it found one. Wavenumbers are with the slab held still, so by the reduced mass the stretch of a bond to one of its atoms is too low, by up to about half where that atom is much the lighter. Reactants and products are each at their lowest found, and apart, from runs that aren't among those timed here. Atoms count as bonded within 1.22 times the sum of their covalent radii plus 0.1 Å, and hollows of different stacking aren't told apart.", "search": "The learned potential PET-MAD began 18 scans and 40 guesses with the bonds half made, and refined the lowest, which it also tried at 24 other places. Another learned potential climbed from 32 copies of the lowest tops. DFT tried 3 of the lowest paths, and a lower one may exist. Moves between sites and conformers are taken to be faster than the step. One calculator jumped between all these structures, which is the likely cause of any warning on its trajectory's energy.", "known_errors": ["Against 15 barriers of small molecules on Ru, Rh, Ir and NiAl, derived from measurements (three are those of functionals that match molecular beams, one of them RPBE), the mean absolute error was 0.41 eV (46% of the mean size) in rev-vdW-DF2, 0.50 (55%) in r²SCAN+rVV10, 0.35 (39%) in optB88-vdW and 0.16 (18%) in RPBE. On average rev-vdW-DF2 put the 7 from the gas 0.56 eV (77%) too low, the 5 splittings on the surface 0.29 eV (31%) too low and the 3 recombinations 0.28 eV (22%) too high. In rev-vdW-DF2, 29 differences between them of over 0.2 eV (0.87 on average) were 58% off, and 86% had the right sign. So rev-vdW-DF2 missed our pass mark (0.2 eV and 25%, with differences under 50% off and 85% right in sign). RPBE met it. Trends between faces are barely tested. No measured case had a halogen, a precursor or a large ligand, or was on Mo or a silicide.", "In all 26 whole reactions that were checked against tabulated enthalpies (of metal halides, carbonyls and RuO₄), all four methods put the way from the gaseous precursor to the film too far uphill, by a mean 1.6 to 1.9 eV a molecule (47% to 57% of the mean size). Their spread doesn't show this error, and how it's shared among the steps is unknown.", "A random 162 steps were searched again on PET-MAD alone, about three times as hard and from another seed. In rev-vdW-DF2 its top was over 0.1 eV lower (about 14% of a typical barrier) in 24, and that much higher in 11. Only 10 of the lower ones were converged saddles that lead to the products, and those were at most 0.5 eV lower.", "As a test of the program alone, VASP made r²SCAN+rVV10 single points on the same structures for 1099 steps of smaller fragments without spin. Its barriers differed from our DFT code's by a mean 0.004 eV (0.6% of their mean size), and by at most 0.03."], "outcome": "The top is a saddle that was converged on DFT's forces, with a negative curvature along its mode. DFT relaxations from its two sides gave the structures before and after it. Those could stop at 0.05 eV/Å, so either may be a shelf and no true minimum.", "top_above_the_reactants_eV": {"rev-vdW-DF2": 0.5, "r²SCAN+rVV10": 0.49, "optB88-vdW": 0.55, "RPBE": 0.67, "range": "0.18 eV, 33% of their mean size (0.06 eV without RPBE)"}, "reaction_energy_eV": {"rev-vdW-DF2": -0.63, "r²SCAN+rVV10": -0.71, "optB88-vdW": -0.48, "RPBE": -0.32, "range": "0.39 eV, 73% of their mean size (0.23 eV without RPBE)", "signs": "agree"}, "rates": {"about": "By transition-state theory, at kT/h over the highest in free energy of the top and the two sides, with no tunnelling, diffusion or count of equivalent paths. Where two fragments meet, a constant is per site, and is to be multiplied by both coverages. The adsorbate's atoms vibrate harmonically on a rigid slab, with imaginary modes and those under 50 cm⁻¹ raised to that, which understates the entropy of what is loosely bound.", "°C": [200, 300, 400], "forward": {"rev-vdW-DF2_zero_point_change_to_the_top_eV": -0.02, "rev-vdW-DF2_prefactor_over_the_top_at_300_°C_per_s": "1.1e+12", "log10_rate_constant_per_s": {"rev-vdW-DF2": [6.9, 7.8, 8.4], "r²SCAN+rVV10": [7.0, 7.9, 8.5], "optB88-vdW": [6.4, 7.4, 8.1], "RPBE": [5.0, 6.3, 7.2], "range": [2.0, 1.6, 1.3], "range_without_RPBE": [0.6, 0.5, 0.4]}}, "backward": {"rev-vdW-DF2_zero_point_change_to_the_top_eV": 0.0, "rev-vdW-DF2_prefactor_over_the_top_at_300_°C_per_s": "1.7e+12", "log10_rate_constant_per_s": {"rev-vdW-DF2": [0.1, 2.3, 3.7], "r²SCAN+rVV10": [-0.6, 1.6, 3.2], "optB88-vdW": [1.3, 3.2, 4.5], "RPBE": [1.6, 3.5, 4.8], "range": [2.2, 1.9, 1.6], "range_without_RPBE": [1.9, 1.6, 1.3]}}}, "in_rev-vdW-DF2": {"apart": {"Al(CH3CH(CH2)CH3)3I*": "C to 1 Sc; H to 1 Sc; I to 1 Al and 1 Sc", "Al(CH3CH(CH2)CH3)2I*": "Al to 2 Al and 1 Sc; H to 1 Sc; I to 1 Al and 1 Sc", "CH3CH(CH2)CH3*": "C to 1 Al and 1 Sc; C to 1 Sc; H to 1 Sc"}, "along_the_path": {"before": {"eV_against_the_top_on_the_structures_mesh": -0.48, "parting_Al1–C15_Å": 2.04, "bonded": "C to 1 Sc; H to 1 Sc (×2); I to 1 Sc"}, "top": {"eV_against_the_top_on_the_structures_mesh": 0.0, "parting_Al1–C15_Å": 2.47, "bonded": "C to 1 Sc (×2); H to 1 Sc; I to 1 Sc"}, "after": {"eV_against_the_top_on_the_structures_mesh": -0.12, "parting_Al1–C15_Å": 3.42, "bonded": "C to 1 Al and 1 Sc; C to 1 Sc; H to 1 Sc; I to 1 Sc"}}, "at_the_top": {"bonds_to_the_slab_Å": {"C15–Sc(s)": [2.62], "C18–Sc(s)": [2.71], "H19–Sc(s)": [2.04], "I41–Sc(s)": [3.01]}, "own_bonds_Å": {"Al1–C2": 1.98, "C2–C5": 1.54, "C5–C7": 1.53, "C5–C11": 1.53, "Al1–C15": 2.47, "C15–C18": 1.52, "C18–H19": 1.15, "C18–C20": 1.53, "C18–C24": 1.53, "Al1–C28": 1.99, "C28–C31": 1.54, "C31–C33": 1.53, "C31–C37": 1.53, "Al1–I41": 2.67}, "bader_charge_e": -0.75, "bader_charges_e": {"Al1": 2.15, "C2": -0.68, "C5": 0.09, "C7": 0.03, "C11": 0.02, "C15": -0.64, "C18": 0.04, "C20": 0.02, "C24": 0.02, "C28": -0.67, "C31": 0.08, "C33": 0.02, "C37": -0.0, "I41": -0.71}, "work_function_eV": {"clean": 4.43, "with_it": 4.05}, "d_band_centre_of_the_bonded_atoms_when_clean_eV": 1.96, "largest_move_of_a_slab_atom_Å": 0.19, "wavenumbers_cm-1": "139i 22 25 32 41 48 60 69 72 85 89 95 105 111 120 128 152 169 182 186 202 225 243 245 258 278 291 299 322 356 364 371 375 389 402 422 479 588 608 615 647 666 777 789 805 810 870 880 897 928 932 934 937 939 940 945 991 1003 1054 1062 1090 1117 1146 1148 1159 1159 1174 1187 1193 1209 1292 1301 1302 1315 1317 1334 1346 1347 1358 1365 1370 1384 1389 1418 1421 1429 1431 1433 1437 1441 1444 1446 1451 1453 1453 1496 2368 2808 2827 2876 2881 2903 2915 2922 2923 2923 2926 2930 2933 2936 2941 2981 2983 2987 2988 2995 2995 2997 2999 3002 3008 3028 3034", "structure_Å": "Al1 0.00 0.00 3.92; C2 -0.19 1.14 5.53; H3 -0.25 0.39 6.34; H4 0.75 1.69 5.72; C5 -1.39 2.11 5.65; H6 -2.31 1.52 5.50; C7 -1.45 2.72 7.06; H8 -1.51 1.93 7.83; H9 -2.33 3.37 7.17; H10 -0.55 3.32 7.26; C11 -1.36 3.22 4.60; H12 -2.25 3.86 4.69; H13 -1.35 2.81 3.57; H14 -0.47 3.86 4.72; C15 1.17 1.20 2.10; H16 1.12 0.10 2.06; H17 0.23 1.77 2.19; C18 2.43 1.83 2.67; H19 3.20 2.14 1.87; C20 2.16 3.16 3.37; H21 3.11 3.69 3.56; H22 1.53 3.82 2.76; H23 1.66 3.00 4.33; C24 3.26 0.89 3.56; H25 2.74 0.67 4.50; H26 4.22 1.36 3.81; H27 3.48 -0.06 3.05; C28 0.96 -1.74 3.91; H29 1.84 -1.62 3.25; H30 1.39 -1.88 4.93; C31 0.22 -3.02 3.50; H32 -0.39 -2.80 2.60; C33 -0.73 -3.52 4.58; H34 -0.17 -3.79 5.49; H35 -1.29 -4.40 4.25; H36 -1.47 -2.74 4.86; C37 1.21 -4.12 3.10; H38 0.70 -5.03 2.74; H39 1.85 -4.41 3.95; H40 1.91 -3.75 2.32; I41 -2.47 -0.26 2.92; Sc(s) 2.66 1.58 -0.01; Sc(s) -2.70 -0.31 -0.08"}}, "notes": ["Whatever has over nine atoms other than H is in a wider cell than the rest. Each energy is taken against its own cell's clean slab."], "run_times": ["a search for a fragment's poses with the learned potential PET-MAD (153 atoms): 2,529 s on 16 vCPUs (Intel Xeon).", "a search for a step's saddles with the learned potential PET-MAD (153 atoms): 3,081 s on 16 vCPUs (AMD EPYC).", "rev-vdW-DF2 search for a saddle and its ends in our DFT code, with the learned potential PET-MAD choosing the steps, 2 runs (153 atoms): 222 to 3,578 s each on 16 vCPUs (AMD EPYC, Intel Xeon).", "rev-vdW-DF2 relaxation of a slab in our DFT code (112 atoms): 53 s on 16 vCPUs (AMD EPYC).", "rev-vdW-DF2 single point on a slab in our DFT code, with a search for lower electronic states, 3 runs (112 to 153 atoms): 43 to 576 s each on 16 vCPUs (AMD EPYC, Intel Xeon).", "r²SCAN+rVV10 single point on a slab in our DFT code, with a search for lower electronic states, 2 runs (112 to 153 atoms): 189 to 199 s each on 16 vCPUs (AMD EPYC).", "optB88-vdW single point on a slab in our DFT code, with a search for lower electronic states, 2 runs (112 to 153 atoms): 55 to 73 s each on 16 vCPUs (AMD EPYC).", "RPBE single point on a slab in our DFT code, with a search for lower electronic states, 2 runs (112 to 153 atoms): 41 to 87 s each on 16 vCPUs (AMD EPYC, Intel Xeon).", "searches for saddles and their ends with a learned potential, and not DFT (153 atoms): 28 s on one shared H100.", "rev-vdW-DF2 force constants of an adsorbate by finite differences in our DFT code, 7 runs (153 atoms): 1,142 to 3,472 s each on 16 vCPUs (AMD EPYC, Intel Xeon)."]}